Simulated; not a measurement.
{"formula": "CsCaAlF6", "space_group": "Imma", "property": "refractive index and optical absorption", "method": {"name": "r²SCAN by independent particles, moved to HSE06's gap, without excitons, local fields, phonons or spin–orbit coupling", "program": "dft", "known_error": "In our tests on 54 crystals with direct gaps over 1.2 eV, it missed the refractive index measured below the gap by 3% on average, while Abbe numbers were about a quarter too high, and absorption near the edge was often only half the measured."}, "notes": ["The onsets rest on HSE06's gap, which is too narrow in such halides, and leave out excitons, which lower a real edge and so take back part of that error. In our tests on five, that gap lay from 1.5 eV under the measured edge of absorption to 0.3 above it.", "The remaining notes are on the crystal's structure and ground state.", "The gap of a halide in r²SCAN is typically 25 to 35% too narrow, by our tests."], "structure": {"cell": {"a": 7.275, "b": 7.8, "c": 10.24}, "sites": [["Cs", "4e", 0, 0.25, 0.604], ["Ca", "4a", 0, 0, 0], ["Al", "4c", 0.25, 0.25, 0.25], ["F", "4e", 0, 0.25, 0.2588], ["F", "4e", 0, 0.25, 0.8983], ["F", "16j", 0.2405, 0.0875, 0.1258]], "relaxed_in": "r²SCAN", "starting_structure": "a calculated one from the Alexandria database"}, "values": {"refractive_index_at_long_wavelengths": 1.43, "electronic_permittivity": 2.03, "refractive_index_at_589_nm": 1.43, "birefringence_at_long_wavelengths": 0.004, "birefringence_at_589_nm": 0.005, "abbe_number": 100, "onset_of_direct_absorption_at_1_per_μm_eV": 9.3, "onset_above_band_gap_eV": 0.16, "onset_of_direct_absorption_at_10_per_μm_eV": 10.29, "direct_absorption_at_589_nm_per_μm": 0, "efficiency_of_an_ideal_solar_cell_0.5_μm_thick_by_direct_absorption_percent": 0.0}, "ground_state": {"method": "r²SCAN", "program": "dft", "energy_above_hull_meV_per_atom": 0, "magnetic_order": "none"}, "notes_on_the_results": {"notes": ["Every transition is moved up by 1.28 eV, which makes the least direct gap 9.26 eV, as in HSE06. The band gap in HSE06 is 9.14 eV, and without phonons nothing is absorbed between the two.", "The transition across r²SCAN's least direct gap, at Γ, is allowed: its Kane energy 2|p|²/m is 3.09 eV, as a mean over polarisations (2.9 along a, 2.5 along b and 3.9 along c). That is summed over the 4 transitions within about 0.03 eV of the lowest.", "The polarisations' onsets lie close together: their spread, from where one reaches 1 per μm to where all do, is 0.04 eV.", "Up to 16 eV, the mean ε₂, smoothed by 0.1 eV, has peaks of 1.9 at 11.8 eV and 3.1 at 15.4 eV."]}, "run_times": {"this_property": ["HSE06 single point with band energies (18 atoms, 3×3×3 k-mesh, bands at 6 k-points): 17 s on 16 vCPUs (Intel Xeon).", "r²SCAN single point with independent-particle optics (18 atoms, 4×4×4 k-mesh, 147 bands, k·p interpolation between the k-points): 1.8 min on 4 vCPUs (Intel Xeon).", "r²SCAN single point with independent-particle optics (18 atoms, 4×4×4 k-mesh, 1 k-point for the optics, 58 empty bands): 29 s on 4 vCPUs (Intel Xeon).", "Together these used 14 vCPU-minutes."]}}